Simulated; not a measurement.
{"material": "amorphous Sb₂₃Si₁₈Ge₁₂Te₂₆.₃Se₂₀.₇", "family": "chalcogenide glasses", "design": {"Ge": 12, "As": 0, "Sb": 23, "Si": 18, "Ga": 0, "chalcogens": {"Te": 56, "Se": 44}}, "nominal_atomic_percent": {"Sb": 23, "Si": 18, "Ge": 12, "Te": 26.32, "Se": 20.68}, "method": "A learned potential (a NEP fitted to r²SCAN-D3) cooled 16 melts of about 400 atoms from 1400 K at 0.5 K/ps in LAMMPS. The melts were cooled under 0.1 GPa, which was then released. The densities and neighbours are the potential's, at 300 K, over the 16 that stayed amorphous. The mean coordination counts an atom's neighbours, which lie within 1.18 times the sum of the covalent radii. The neighbours are counted in the same way. The rest are means over small cells, which the potential quenched faster. r²SCAN-D3 in the DFT code relaxed the atoms without spin, in a cell whose volume the potential had set, and HSE06 was run on the result. A gap lies between a cell's highest filled and lowest empty levels at Γ. The gap without tail states leaves about four orbitals per hundred atoms out of each band. The formation energy is from the elements' crystals, with no correction. The quench is many orders of magnitude faster than any real melt's, and the glass has no hydrogen or pores, so a deposited film may be denser or lighter. This composition may crystallise or unmix when it is really melted. In tests r²SCAN-D3 lowered the potential's resting cells by 20 to 75 meV/atom, so the potential's structures are approximate.", "check_against_measurements": {"summary": "This method's density was compared with 44 bulk chalcogenide glasses. It was 5% low on average and 12% low at worst, and a change between any two was off by 4.4% (root mean square). Between like glasses of one series it did no better than keeping the volume of an atom constant. The error follows the composition, for a reason that is unchecked. Ge–As–Se glasses with at most 25% Ge and at least 60% Se were 6 to 10% too light and GeS₂ 12%, while selenides with 33 to 40% Ge were within 2%, glasses with Ga within about 3%, and tellurides 0 to 5% too light. The number density is the same quantity over the known mean mass, so it has the same errors. No deposited film was compared, and nor was any gap, formation energy or coordination number.", "properties": {"density": {"bar": "met", "least_change_taken_as_resolved": "13%"}, "number density": {"bar": "met", "least_change_taken_as_resolved": "13%"}}}, "density_g_per_cm3": {"mean": 4.707, "standard_error": 0.011}, "atoms_per_nm3": {"mean": 30.916, "standard_error": 0.074}, "mean_coordination": {"mean": 2.959, "standard_error": 0.008}, "formation_energy_ev_per_atom": {"mean": -0.046, "standard_error": 0.004}, "r2scan_gap_ev": {"mean": 0.489, "standard_error": 0.051}, "r2scan_gap_without_tail_states_ev": {"mean": 1.183, "standard_error": 0.034}, "hse06_gap_ev": {"mean": 0.725, "standard_error": 0.058}, "hse06_gap_without_tail_states_ev": {"mean": 1.501, "standard_error": 0.045}, "each_glass_density_g_per_cm3": [4.664, 4.71, 4.641, 4.722, 4.656, 4.719, 4.664, 4.682, 4.664, 4.796, 4.745, 4.692, 4.76, 4.706, 4.757, 4.736], "neighbours": {"Ge": {"Ge": {"number": 0.531, "distance_angstrom": 2.506}, "Sb": {"number": 0.973, "distance_angstrom": 2.732}, "Si": {"number": 0.395, "distance_angstrom": 2.413}, "Se": {"number": 0.576, "distance_angstrom": 2.473}, "Te": {"number": 1.306, "distance_angstrom": 2.711}}, "Sb": {"Ge": {"number": 0.507, "distance_angstrom": 2.732}, "Sb": {"number": 1.323, "distance_angstrom": 2.958}, "Si": {"number": 0.255, "distance_angstrom": 2.637}, "Se": {"number": 0.228, "distance_angstrom": 2.705}, "Te": {"number": 1.023, "distance_angstrom": 2.932}}, "Si": {"Ge": {"number": 0.263, "distance_angstrom": 2.413}, "Sb": {"number": 0.326, "distance_angstrom": 2.637}, "Si": {"number": 0.625, "distance_angstrom": 2.362}, "Se": {"number": 1.678, "distance_angstrom": 2.302}, "Te": {"number": 1.11, "distance_angstrom": 2.543}}, "Se": {"Ge": {"number": 0.334, "distance_angstrom": 2.473}, "Sb": {"number": 0.253, "distance_angstrom": 2.705}, "Si": {"number": 1.46, "distance_angstrom": 2.302}}, "Te": {"Ge": {"number": 0.596, "distance_angstrom": 2.711}, "Sb": {"number": 0.894, "distance_angstrom": 2.932}, "Si": {"number": 0.76, "distance_angstrom": 2.543}, "Te": {"number": 0.011, "distance_angstrom": 2.9}}}, "small_cells": {"asked": 6, "relaxed": 6, "with_hse06": 6, "whose_relaxation_ended_early": 0, "with_crystalline_order": 0}, "run_times": ["a learned potential's quench at 0.5 K/ps in LAMMPS, 4 melts to a run, 4 runs (399 to 401 atoms): 5,082 to 7,469 s each on 4 vCPUs (AMD EPYC).", "a learned potential's quench of 6 small cells in LAMMPS (79 atoms): 197 s on 4 vCPUs (AMD EPYC).", "r²SCAN-D3 relaxation, 6 runs (77 to 80 atoms): 121 to 629 s each on 16 vCPUs (AMD EPYC, Intel Xeon).", "r²SCAN-D3 single point, 6 runs (77 to 80 atoms): 13 to 20 s each on 16 vCPUs (AMD EPYC, Intel Xeon).", "HSE06 single point, 6 runs (77 to 80 atoms): 25 to 80 s each on 16 vCPUs (AMD EPYC)."]}